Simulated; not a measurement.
{"formula": "K3YNp2Te6", "space_group": "C2/m", "property": "effective masses", "method": {"name": "r²SCAN+rVV10 without spin–orbit coupling or phonons, as the bare bands' conductivity masses, averaged over each edge's carriers at 300 K", "program": "The DFT code and BoltzTraP2 26.3.1", "known_error": "We have no test on magnets or on f bands, whose masses depend strongly on the functional."}, "notes": ["A carrier's mass is the harmonic mean over directions.", "The distance to the next band is the least at one k-point, among the states within 0.1 eV of the edge.", "The masses are averaged over magnetic domains.", "The moments are held in their order, which a real crystal may have lost at 300 K. Another order, even of nearly the same energy, can halve or double a heavy mass.", "In reality an actinide's 5f bands are much changed by spin–orbit coupling and by correlation, which are left out, so the figures for any edge that is made of them are only a rough guide.", "The remaining notes are on the crystal's structure and ground state.", "A partly filled 5f shell has several states in r²SCAN, and a calculation can end in one that is up to 0.1 eV per atom above the lowest, with another gap and another ranking of the magnetic orders.", "The ground state's moments on neptunium are the spins alone, without the orbital moments that spin–orbit coupling brings. The real moments on neptunium, and their order, may be quite different, or they may vanish.", "With moments on an open 5f shell, the gap in r²SCAN+rVV10 was typically one to two thirds of HSE06's in our tests, both without spin–orbit coupling, which may narrow them.", "With spin–orbit coupling a gap in r²SCAN+rVV10 is usually too narrow, so it needn't be nearer the real one than the gap without.", "r²SCAN+rVV10 can choose the wrong magnetic order, or give one to a crystal that really has none."], "caution": "The crystal's structure or ground state is in some doubt; see the notes after the results.", "structure": {"cell": {"a": 7.867, "b": 13.653, "c": 8.512, "beta": 108.05}, "sites": [["K", "2a", 0, 0, 0], ["K", "4g", 0, 0.3314, 0], ["Y", "2d", 0, 0.5, 0.5], ["Np", "4h", 0, 0.1662, 0.5], ["Te", "4i", 0.2445, 0, 0.7157], ["Te", "8j", 0.235, 0.3364, 0.7149]], "relaxed_in": "r²SCAN+rVV10", "starting_structure": "a calculated one from the Alexandria database"}, "values": {"electron_mass_mₑ": 0.57, "electron_masses_by_direction_mₑ": {"along b": 0.47, "at 2° from a": 0.55, "at 2° from the normal to the ab plane": 0.78}, "electron_density_of_states_mass_mₑ": 1.4, "effective_density_of_conduction_states_at_300_K_per_cm3": 4.3e+19, "distance_to_the_next_conduction_band_of_its_spin_eV": 0.1, "hole_mass_mₑ": 2.5, "hole_masses_by_direction_mₑ": {"along b": 1.4, "at 18° from a": 2.8, "at 18° from the normal to the ab plane": 5.7}, "hole_density_of_states_mass_mₑ": 1.9, "effective_density_of_valence_states_at_300_K_per_cm3": 6.7e+19, "distance_to_the_next_valence_band_of_its_spin_eV": 0.1}, "ground_state": {"method": "r²SCAN+rVV10", "program": "dft", "energy_above_hull_meV_per_atom": 0, "magnetic_order": "antiferromagnetic"}, "notes_on_the_results": {"notes": ["The magnetic cell is twice as large as the crystal's primitive cell. That folds the bands, so the next band can be the same one, brought from another wavevector.", "The remaining notes are on the crystal's structure and ground state.", "In its magnetic order, a distortion strains the crystal by up to 0.2%, which is averaged out in the structure that is given.", "The ground state's band edges weren't searched for again with spin–orbit coupling, so its gap with that may be too wide."]}, "run_times": {"this_property": ["r²SCAN+rVV10 single point with band energies, 6 runs (24 atoms, 72 k-points, spin-polarised): from 2.3 min (bands at 42 k-points) to 23 min (bands at 267 k-points) on 16 vCPUs, summing to 71 min.", "BoltzTraP2, band interpolation and Boltzmann transport (24 atoms, 28 bands, 727 irreducible k-points): 36 s on 4 vCPUs (AMD EPYC).", "Together these used 19 vCPU-hours."]}}